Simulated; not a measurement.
{"formula": "Fe2Co3", "space_group": "R-3m", "property": "plasma frequency and Fermi velocity", "method": {"name": "r²SCAN", "program": "The DFT code and BoltzTraP2 26.3.1", "known_error": "In our tests on 28 metals, its plasma frequencies missed the measured ones by 13% in the median and were mostly too high, most of all in the magnets Fe and FeSn, at 1.7 and 2.6 times the measured."}, "notes": ["BoltzTraP2 interpolated the bands from 489 irreducible k-points. The sums over the Fermi surface are at 300 K, without spin–orbit coupling. The plasma frequency is Drude's, unscreened. All electrons are taken to have one mean free path λ, which isn't calculated. Correlations that make electrons heavier are left out.", "These are the figures of the magnetic order that is given, and can change much with that order.", "The remaining notes are on the crystal's structure and ground state.", "r²SCAN puts the magnetic metals Cr, Fe and Co too low in energy beside many of their compounds, so one that has been made can seem unstable, most of all where that element is among its competing phases.", "r²SCAN can give a metal moments that are too large, or that the real one lacks, and can choose the wrong order."], "caution": "The crystal's structure or ground state is in some doubt; see the notes after the results.", "structure": {"cell": {"a": 3.995, "c": 12.273}, "sites": [["Fe", "6c", 0, 0, 0.3993], ["Co", "3a", 0, 0, 0], ["Co", "6c", 0, 0, 0.2009]], "relaxed_in": "r²SCAN", "starting_structure": "a calculated one from the Alexandria database"}, "values": {"plasma_frequency_eV": 7.13, "rms_fermi_velocity_1e5_m_per_s": 6.69, "resistivity_times_mean_free_path_1e-16_ohm_m2": 8.13, "lowest_plasma_frequency_eV": 7.11, "highest_plasma_frequency_eV": 7.15, "resistivity_times_mean_free_path_along_best_axis_1e-16_ohm_m2": 8.05, "resistivity_times_mean_free_path_along_worst_axis_1e-16_ohm_m2": 8.3, "spin_polarisation_of_current_percent": 64}, "ground_state": {"method": "r²SCAN", "program": "dft", "energy_above_hull_meV_per_atom": 28, "magnetic_order": "ferromagnetic"}, "notes_on_the_results": {"notes": ["The plasma frequency is 7.11 eV in the ab plane and 7.15 along c, with a root mean square of 7.13.", "The resistivity times λ is 8.05 × 10⁻¹⁶ Ω m² in the ab plane and 8.30 along c, with a harmonic mean of 8.13.", "The mean plasma frequency is 6.46 eV for the majority spin and 3.00 eV for the minority spin, which add in squares. In these sums the two spins have 0.13 and 0.36 states per eV and atom, with root-mean-square velocities of 11.8 and 3.29 × 10⁵ m/s. With one relaxation time, the current's spin polarisation is 64%, in favour of the majority spin.", "The remaining notes are on the crystal's structure and ground state.", "Another structure of this formula, one from Alexandria in space group I4/mmm, lies 28 meV per atom below the crystal."]}, "run_times": {"this_property": ["r²SCAN single point with band energies (5 atoms, 1,600 k-points, bands at 165 k-points, spin-polarised): 24 s on 4 vCPUs (AMD EPYC).", "r²SCAN single point with band energies, 2 runs (5 atoms, 1,600 k-points, spin-polarised): 12 s (bands at 320 k-points) and 16 s (bands at 489 k-points) on 16 vCPUs (AMD EPYC).", "BoltzTraP2, band interpolation and Boltzmann transport, 2 runs (5 atoms, 7 bands): 17 s (165 irreducible k-points) and 17 s (489 irreducible k-points) on 4 vCPUs (AMD EPYC).", "Together these used 11 vCPU-minutes."]}}